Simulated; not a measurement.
{"property": "migration barrier of a dopant or an impurity", "host": "AlN", "host_structure": "wurtzite", "guest": "V", "defect": "interstitial V", "charge": 2, "unpaired_electrons": 3, "choice_of_charge": "A rough first look in r²SCAN tried the charges +5, +4, +3 and +2. This one was taken as the lowest of those over part of the gap. It needn't be the stable one at a given Fermi level.", "definition": "The highest point of the lowest path that was found on which the guest can travel without end in at least one direction, counted from the defect's lowest form (a form is a relaxed local minimum), at a fixed charge and spin. As for diffusion in equilibrium, the path needn't pass through that form, though a guest that starts there has to get out of it first. The guest may take a host atom's site while that atom stays beside it (within 3.3 Å for the lowest form, unless the path has a lower one, and about 4.7 Å on the way, or 0.3 Å more in the larger cell). It leaves out the energy to form the defect, and any trapping at others.", "method": "Plane-wave PAW DFT in our DFT code, on the host's r²SCAN lattice, with the supercell fixed and all atoms free. Forms were relaxed from many starts and joined by climbing-image elastic bands, in r²SCAN at 420 eV, in 96 sites with one mean-value k-point. The search then went on from its low forms and hops in 300 sites with the Γ point. In all it took 186 relaxations and 204 bands in r²SCAN. r²SCAN's barrier is from single points on the deciding structures, at 520 eV with one mean-value k-point. HSE06's adds to each of those the change from r²SCAN to HSE06 in the 96-site cell, where both relaxed the forms and the bands. HSE06 had no search of its own. The number of unpaired electrons was held, and a path on which it changes could be lower. A charged cell has a uniform background, and no correction, which would nearly cancel in a barrier. There is no zero-point, thermal, spin–orbit or added dispersion term.", "known_errors": "Against measured barriers of interstitials, r²SCAN missed 13 in covalent semiconductors, mostly silicon, by 0.11 eV on average (at worst 0.75 too low); 5 of H, Li and He in TiO₂, SnO₂ and In₂O₃ by 0.42 eV on average (at worst 1.15 too low); and 10 loosely measured ones, most in nitrides, by 0.43 eV on average (at worst 1.15 too low). HSE06 did about as well. None was of a halogen or in HfO₂, ZrO₂ or Al₂O₃, and a measured barrier can include trapping or be along a harder direction. The search can miss a lower form or path. A second one, with other random starts and twice the effort, moved 3 of 97 barriers by over 0.1 eV. VASP, on the same structures, came within 0.02 eV of 18 r²SCAN barriers of closed-shell defects in hosts with a gap, on average, and 0.11 at worst.", "doubts": ["Some of these results are doubtful; see the notes after them."], "migration_barrier_eV": {"r2SCAN": 2.6, "HSE06": 2.6}, "r2SCAN_barrier_is_for_travel": "within the (0 0 1) plane", "directions": {"about": "These are r²SCAN's as relaxed, and those by extent count from form A. Directions and planes are in the conventional cell, and stand for their equivalents, which together may span more dimensions than one path does. All but the lowest had a lighter search, and so are upper bounds.", "r2SCAN_barriers_by_extent_of_travel_eV": {"within the (0 0 1) plane": 2.59, "in all three dimensions": 2.89}}, "path": {"about": "Structures and energies here are r²SCAN's as relaxed, before the final single points, and energies count from form A. A letter stands for all of a form's copies by symmetry, and a hop may be taken either way. Up to five of the lowest forms are listed, with those on the path. Other atoms than those named may lie well off their sites.", "forms": {"A": {"r2SCAN_energy_eV": 0.0, "is": "V between the sites. Nearest to the guest are 6 N at 2.08 to 2.22 Å, 3 Al at 2.26 Å and at least 3 Al at 2.57 Å."}, "B": {"r2SCAN_energy_eV": 0.11, "is": "V between the sites. Nearest to the guest are 6 N at 2.03 to 2.35 Å and 3 Al at 2.30 to 2.38 Å."}, "C": {"r2SCAN_energy_eV": 1.71, "is": "V 0.6 Å from a site of Al, with a displaced Al atom 2.4 Å from it. Nearest to the guest are 3 N at 1.90 to 2.09 Å and 1 Al at 2.35 Å."}, "D": {"r2SCAN_energy_eV": 1.93, "is": "V 0.4 Å from a site of Al, with a displaced Al atom 2.4 Å from it. Nearest to the guest are 4 N at 1.92 to 2.28 Å and 1 Al at 2.40 Å."}, "E": {"r2SCAN_energy_eV": 2.41, "is": "V 0.8 Å from a site of Al, with a displaced Al atom 2.1 Å from it. Nearest to the guest are 1 N at 1.81 Å and 1 Al at 2.15 Å."}}, "hops": [{"hop": 1, "between": ["E", "A"], "largest_moves": "V by 1.8 Å and Al by 1.2 Å", "r2SCAN_energies_along_it_eV": [2.41, 2.59, 2.57, 2.25, 0.92, 0.2, 0.14, 0.0], "is_the_highest": true, "its_moments_or_occupations_change_on_the_way": true}], "a_sequence_of_hops_that_repeats": [1, 1], "at_the_highest_saddle": "Nearest to the guest are 1 N at 1.83 Å, 1 Al at 2.17 Å and 3 N at 2.25 to 2.27 Å."}, "other_spins_with_energies_over_this_lowest_form": [{"unpaired_electrons": 1, "lowest_form_eV": {"r2SCAN_in_the_smaller_cell": 0.73}, "top_of_its_path_eV": {"r2SCAN_in_the_smaller_cell": 2.87}}], "r2SCAN_as_relaxed_by_sites_in_the_supercell_eV": {"96": 2.11, "300": 2.58, "96, for the larger cell's form and saddle": 2.11}, "structures": {"about": "The cells are the host's r²SCAN ones. The atoms are those within 4.5 Å of the guest, in Å from it, as r²SCAN relaxed them. The saddle needn't lie beside the lowest form.", "space_group": "P6_3mc (186)", "conventional_cell_ang": [[3.107, 0.0, 0.0], [-1.553, 2.69, 0.0], [0.0, 0.0, 4.978]], "supercell_ang": [[0.0, 0.0, 14.935], [15.533, 0.0, 0.0], [-7.767, 13.452, 0.0]], "lowest_form": ["V 0.00 0.00 0.00", "N 0.00 1.80 1.05", "N 1.56 -0.90 1.05", "N -1.56 -0.90 1.05", "N 1.52 0.88 -1.37", "N -1.52 0.88 -1.37", "N 0.00 -1.76 -1.37", "Al 0.00 2.04 -0.98", "Al -1.77 -1.02 -0.98", "Al 1.76 -1.02 -0.98", "Al 1.63 0.94 1.75", "Al -1.63 0.94 1.75", "Al 0.00 -1.88 1.75", "Al 3.12 1.80 -0.80", "Al -3.12 1.80 -0.80", "Al 0.00 -3.61 -0.80", "N 3.13 1.80 1.09", "N -3.13 1.80 1.09", "N 0.00 -3.61 1.09", "Al 1.56 0.90 -3.32", "Al -1.56 0.90 -3.32", "Al 0.00 -1.80 -3.32", "Al 3.13 -1.81 1.68", "Al 0.00 3.61 1.68", "Al -3.13 -1.81 1.68", "N 0.00 3.74 -1.47", "N -3.24 -1.87 -1.47", "N 3.24 -1.87 -1.47", "N -1.55 0.90 3.60", "N 1.55 0.90 3.60", "N 0.00 -1.79 3.60", "N 1.57 -0.91 -3.85", "N 0.00 1.81 -3.85", "N -1.57 -0.91 -3.85"], "highest_saddle": ["V 0.00 0.00 0.00", "N -0.13 -0.07 1.82", "Al -0.24 -0.14 -2.15", "N 1.37 -0.93 -1.52", "N -0.12 1.65 -1.52", "N -1.61 -0.93 -1.31", "Al 1.53 -1.04 1.90", "Al -0.14 1.84 1.90", "Al -1.77 -1.02 1.88", "Al 2.97 -0.06 -0.82", "Al 1.43 2.60 -0.82", "N 2.95 -0.09 1.10", "N 1.40 2.59 1.10", "Al 1.41 -2.75 -0.80", "Al -1.68 2.60 -0.80", "N 1.43 -2.74 1.11", "N -1.66 2.60 1.11", "Al -3.21 -0.07 -0.78", "Al -1.66 -2.74 -0.78", "N -3.22 -0.08 1.14", "N -1.68 -2.75 1.14", "N 2.98 1.72 -1.41", "Al 2.97 1.72 1.71", "N -0.13 -3.65 -1.40", "N -3.22 1.71 -1.40", "N -0.10 -0.06 -3.93", "Al 1.61 -1.06 -3.46", "Al -0.11 1.93 -3.46", "Al -3.23 1.72 1.72", "Al -0.13 -3.66 1.72", "Al -0.13 -0.08 4.12", "N 1.50 -1.01 3.75", "N -0.13 1.80 3.75", "N -1.75 -1.01 3.75", "Al -1.79 -1.03 -3.92"]}, "notes_on_the_results": {"doubts": ["r²SCAN's barrier changed by +0.47 eV from the smaller supercell to the larger, so it may not be converged in the cell's size."]}, "warnings_in_any_run_including_those_set_aside": {"cutoff_below_recommended": "The cutoff of 420 eV is below the recommended 500 eV.", "changed_orbitals": "An atom's p, d or f electrons moved to other orbitals or atoms between two SCF runs.", "changed_spin": "The magnetic moment of an atom or the cell changed by 0.4 Bohr magnetons between two SCF runs.", "neb_electronic_states": "The barrier may be based on energies from two different electronic states.", "neb_end_point": "The last end point is at least 0.141 eV higher than another geometry on the same side of the energy maximum, so the barrier from this end point is underestimated.", "lost_moment": "An atom or the cell lost its initial magnetic moment.", "barrier_in_doubt": "Irregular forces or failed SCFs left it unclear whether the highest-energy image is a first-order saddle point."}, "run_times": ["a first look at one charge, with several r²SCAN relaxations side by side, in our DFT code (97 atoms): 320 s on 16 vCPUs (AMD EPYC).", "a stretch of the search, which is many r²SCAN relaxations and elastic bands, in our DFT code, 8 runs (97 to 301 atoms): 3,545 to 7,698 s each on 16 vCPUs (AMD EPYC, Intel Xeon).", "r²SCAN single point, in our DFT code, 6 runs (97 atoms): 11 to 37 s each on 16 vCPUs (AMD EPYC, Intel Xeon).", "a stretch of the search, which is many r²SCAN relaxations and elastic bands, in our DFT code (97 atoms): 6,382 s on 32 vCPUs (Intel Xeon).", "r²SCAN single point, at the higher cutoff and on the finer mesh, in our DFT code, 4 runs (301 atoms): 79 to 117 s each on 16 vCPUs (AMD EPYC).", "relaxations in r²SCAN and then in HSE06, in our DFT code, 2 runs (97 atoms): 112 to 131 s each on 16 vCPUs (AMD EPYC).", "elastic bands in r²SCAN and then in HSE06, with their ends' relaxations, in our DFT code, 2 runs (97 atoms): 814 to 1,318 s each on 16 vCPUs (AMD EPYC).", "HSE06 single point, in our DFT code (97 atoms): 77 s on 16 vCPUs (AMD EPYC)."]}